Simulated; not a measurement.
{"formula": "NaAgZnF4", "space_group": "Imma", "property": "point defect", "of": {"defect": "Sr on Ag's site"}, "method": {"name": "r²SCAN supercell at one k-point, searched from several starting structures in PBEsol, corrected for its size, and set against HSE06's band edges", "program": "VASP 6.6.1, with our DFT code for the band edges and the permittivity, and pydefect 0.10.1 for the correction"}, "notes": ["Charges from +1 to −1 were calculated, in a supercell of 84 atoms whose images lie 11.3 Å apart. There, at one mean-value k-point, away from Γ, VASP relaxed ten defect structures with PBEsol, and then, with r²SCAN, the best at each charge that the defect held. A relaxation stops, often at its first step in the second functional, once it is predicted to gain under 4 meV more in the first or 8 meV in the second, and that gain is counted. One that runs out of steps may have up to 50 meV left. The size correction (after Kumagai and Oba) uses a static permittivity of 5.4 to 6.9 by axis.", "Only the nearest neighbours are listed, so longer bonds may be left out.", "The remaining notes are on the crystal's structure and ground state.", "r²SCAN puts Cu's and Ag's filled d levels too high, so such a compound's gap is typically 1 to 2 eV too narrow, and can close."], "caution": "Some of these results are doubtful; see the notes after them.", "structure": {"cell": {"a": 6.292, "b": 6.698, "c": 9.392}, "sites": [["Na", "4a", 0, 0, 0], ["Ag", "4e", 0, 0.25, 0.6296], ["Zn", "4c", 0.25, 0.25, 0.25], ["F", "8h", 0, 0.0468, 0.244], ["F", "8i", 0.2338, 0.25, 0.0404]], "relaxed_in": "r²SCAN", "starting_structure": "a calculated one from the Alexandria database"}, "values": {"stable_charges": null, "transition_levels": null, "formation_energy_with_fermi_level_at_valence_band_top_eV": null, "formation_energy_with_fermi_level_in_mid_gap_eV": null}, "ground_state": {"method": "r²SCAN", "program": "our DFT code", "energy_above_hull_meV_per_atom": 48, "magnetic_order": "none"}, "notes_on_the_results": {"notes": ["The band edges are HSE06's, by our DFT code, 3.8 eV apart. Aligned by the mean electrostatic potential, HSE06's valence-band top lies 1.05 eV below r²SCAN's, and its conduction-band bottom 0.55 eV above r²SCAN's, whose gap is 2.18 eV with the supercell's settings. Unless it is said below, a deep level stays put while those edges move, so its depth changes by that edge's shift.", "The defect's levels aren't settled, since at a charge of −1 the whole cell rearranged. Started from the same rearrangement, the perfect supercell gains nothing that matters in PBEsol, so the rearrangement is the defect's own, and reaches too far for this cell.", "The study goes on without counting those runs of the defect, so none of the numbers below is settled. That leaves no calculated state at a charge of −1, though one there may be stable. It may lie far lower, so any formation energy below may be far too high, and any charge beyond those that were calculated is a guess. As the Fermi level rises through the gap, the defect's charge goes from +1 to 0. (+1/0) is shallow: no deeper state of its electron was found, and a hydrogen-like model with a calculated band mass of 0.55 free-electron masses binds it by roughly 0.2 eV.", "At a charge of +1, it has 4 F at 2.29 to 2.34 Å, where Ag had 4 F at 2.31 Å.", "Formation energy, not settled: 1.58 eV with the Fermi level in mid-gap (−0.31 eV at the valence-band top and 3.27 eV at the conduction-band bottom), under the conditions of growth that favour the defect most, with chemical potentials, counted from the elements at 0 K, of −8.70 eV for Sr and −0.31 eV for Ag, in equilibrium with solid AgF from our own calculations, solid Ag₅F₄ from our own calculations and solid SrF₂ from the Materials Project. Where the energy is below zero, the defect would form until it had moved the Fermi level. These energies put the crystal 48 meV per atom above its competing phases of other formulas, so it is taken as level with them, which narrows the chemical potentials' range or fixes them.", "At a charge of −1 at least one starting structure didn't settle, or rearranged the whole cell, and is left out. At a charge of −1 the extra electrons spread widely from each of the search's usual starting structures that settled in PBEsol, whose conduction band lies too low. So four distorted starting structures were relaxed again at a k-point where that band lies 0.70 eV higher. The lowest structure that kept those electrons localised is the best at that charge back at the usual k-point, but its distortion reaches too far for this cell. A DX centre isn't ruled out.", "These further numbers aren't settled. A state at a charge of −1 isn't counted, since the whole cell rearranged. If it is counted, then by r²SCAN's own states, at +1 and −1, (+1/−1) lies 0.39 eV below the conduction-band bottom."], "on_the_method": {"known_error": "Twenty donors' levels were 0.15 eV from measured ones on average, but the seven deeper than 0.1 eV were 0.4 off and the worst 1.4; formation energies were 0.5 eV off for Schottky and Frenkel pairs, nearly all in halides, and a like calculation of neutral oxygen vacancies was 0.8 eV off."}}, "run_times": {"this_property": ["Our DFT code, r²SCAN single point (14 atoms, 48 k-points): 10 s on 4 vCPUs (Intel Xeon).", "Our DFT code, HSE06 single point with band energies (14 atoms, 48 k-points, bands at 1 k-point): 52 s on 16 vCPUs (Intel Xeon).", "Our DFT code, r²SCAN single point with band energies (14 atoms, 5×5×5 k-mesh, bands at 4 k-points): 16 s on 4 vCPUs (Intel Xeon).", "Our DFT code, r²SCAN DFPT Γ-point phonons, permittivity and Born charges with their ground state (14 atoms, 72 k-points, further k-points of its own for the field's response): 79 s on 16 vCPUs (Intel Xeon).", "pydefect, finite-size charge corrections, 11 runs: 1 to 4 s each on 4 vCPUs, summing to 31 s.", "Its runs, timed or not, include those on the perfect crystal, and any on an element, but not those behind its hull of competing phases."]}}